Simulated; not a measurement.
{"formula": "Li2SrP2O7", "space_group": "R32", "property": "effective masses", "method": {"name": "r²SCAN without spin–orbit coupling or phonons, as the bare bands' conductivity masses, averaged over each edge's carriers at 300 K", "program": "The DFT code and BoltzTraP2 26.3.1", "known_error": "We have no test on bands as narrow as its holes', whose masses depend strongly on the functional, and whose real carriers often hop as small polarons, while in our tests the electrons' masses of 12 semiconductors were 8% off HSE06's."}, "notes": ["A carrier's mass is the harmonic mean over directions.", "The distance to the next band is the least at one k-point, among the states within 0.1 eV of the edge.", "Coordinates of k are in the reciprocal axes of the conventional cell.", "The remaining notes are on the crystal's structure and ground state.", "The gap in r²SCAN is typically 20 to 30% too narrow, by our tests."], "structure": {"cell": {"a": 5.232, "c": 21.573}, "sites": [["Li", "6c", 0, 0, 0.2433], ["Sr", "3a", 0, 0, 0], ["P", "6c", 0, 0, 0.4263], ["O", "3b", 0, 0, 0.5], ["O", "18f", 0.0243, 0.2901, 0.4064]], "relaxed_in": "r²SCAN", "starting_structure": "a calculated one from the Alexandria database"}, "values": {"electron_mass_mₑ": 0.62, "electron_masses_by_direction_mₑ": {"in the ab plane": 0.61, "along c": 0.62}, "electron_density_of_states_mass_mₑ": 0.61, "effective_density_of_conduction_states_at_300_K_per_cm3": 1.2e+19, "conduction_bottom_at": "Γ", "distance_to_the_next_conduction_band_eV": 1.95, "hole_mass_mₑ": 4.7, "hole_masses_by_direction_mₑ": {"in the ab plane": 16, "along c": 1.9}, "hole_density_of_states_mass_mₑ": 9.4, "effective_density_of_valence_states_at_300_K_per_cm3": 7.2e+20, "valence_top_at": "near k = (0, 0, 0.52)", "distance_to_the_next_valence_band_eV": 0.0}, "ground_state": {"method": "r²SCAN", "program": "dft", "energy_above_hull_meV_per_atom": 61, "magnetic_order": "none"}, "run_times": {"this_property": ["r²SCAN single point with band energies (12 atoms, 108 k-points, bands at 40 k-points): 17 s on 4 vCPUs (Intel Xeon).", "r²SCAN single point with band energies, 5 runs (12 atoms, 108 k-points): from 8 s (bands at 110 k-points) to 21 s (bands at 229 k-points) on 16 vCPUs (Intel Xeon), summing to 67 s.", "BoltzTraP2, band interpolation and Boltzmann transport (12 atoms, 5 bands, 610 irreducible k-points): 20 s on 4 vCPUs (AMD EPYC).", "Together these used 20 vCPU-minutes."]}}